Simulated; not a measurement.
{"formula": "LiCl", "space_group": "P6_3mc", "property": "large polarons", "method": {"name": "r²SCAN, by Fröhlich's model and Feynman's solution of it, from the band masses, the Born charges and the vibrations at Γ", "program": "dft", "known_error": "In our tests on six simple semiconductors and halides, the electrons' coupling lay within 20% of the value that follows from measurements in five (listed by Devreese, arXiv:cond-mat/0004497) and was half of it in CuCl (whose measured phonon we took from memory), and holes, edges of d or f bands and compounds of Pb, Bi or Po weren't tested."}, "notes": ["Masses are in electron masses, at the polar phonons' energy from each band edge, and α is the Fröhlich coupling. The model leaves out short-range forces, which can trap a carrier whatever its α.", "The remaining notes are on the crystal's structure and ground state.", "The gap of a halide in r²SCAN is typically 25 to 35% too narrow, by our tests."], "values": {"electron_frohlich_coupling": 2.21, "electron_polaron_binding_meV": 124, "electron_polaron_mass_m_e": 0.82, "hole_frohlich_coupling": 4.54, "hole_polaron_binding_meV": 266, "hole_polaron_mass_m_e": null, "mean_longitudinal_polar_phonon_meV": 55}, "structure": {"cell": {"a": 3.895, "c": 6.227}, "sites": [["Li", "2b", "1/3", "2/3", 0], ["Cl", "2b", "1/3", "2/3", 0.3811]], "relaxed_in": "r²SCAN", "starting_structure": "a calculated one from the Materials Cloud three-dimensional crystals database, as copied in the data set Massive Atomic Diversity"}, "ground_state": {"method": "r²SCAN", "program": "dft", "energy_above_hull_meV_per_atom": 0, "magnetic_order": "none"}, "notes_on_the_results": {"notes": ["ε∞ is 2.39 and ε₀ is 4.45, and 1/ε∞ − 1/ε₀, as a mean over directions, is 0.193. The longitudinal polar modes that screen most lie at about 55 meV.", "Electrons, at Γ: the conductivity mass is 0.53, and α uses ⟨√m⟩² = 0.52. Summed over the polar modes, α is 2.21, and with a mean phonon of 55 meV the length √(ħ/2mω) is 11.5 Å. The polaron is bound by 124 meV, and its mass is 0.82.", "Holes, at Γ: the conductivity mass is 2.1, and α uses ⟨√m⟩² = 2.2. Summed over the polar modes, α is 4.54, and with a mean phonon of 55 meV the length √(ħ/2mω) is 5.6 Å. The polaron is bound by 266 meV, and its mass is 9.0. With the band's anisotropy, the coupling adds to the polaron's mass, to first order, as α = 5.91 would in a round band. By direction and band, the masses run from about 0.59 to 4.3 or more, so one mass stands for them only roughly. The polaron's mass counts as no value, since at so strong a coupling it rises steeply with any error in α, and the carrier may trap itself.", "Each band within 0.12 eV of an edge is calculated out to 0.4 Å⁻¹ from it, and interpolated smoothly between the calculated directions. The conductivity mass is from the carriers' mean squared speed in those bands, by Boltzmann's weights. Their kT is set to two fifths of the phonons' energy, so that a parabolic band's current would be carried at that energy.", "For the coupling and the range of masses, a band is taken as a parabola in each direction, which understates α and the polaron's mass where it flattens further out. Where it doesn't reach the phonons' energy, the parabola is fitted where it comes nearest to that, and is rough. In the coupling, a split-off band counts by its Boltzmann factor at 300 K, or is left out if it's over 0.04 eV away and flat in some direction. A polaron's mass is the conductivity mass times the factor that Feynman's whole solution gives for the ellipsoid that best fits its band."]}, "run_times": {"this_property": ["r²SCAN DFPT Γ-point phonons, permittivity and Born charges with their ground state (4 atoms, 144 k-points, further k-points of its own for the field's response): 12 s on 4 vCPUs (Intel Xeon 6975P-C).", "r²SCAN single point with band energies (4 atoms, 144 k-points, bands at 42 k-points): 4 s on 4 vCPUs (Intel Xeon).", "Together these used 64 vCPU-seconds."]}}